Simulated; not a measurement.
{"formula": "CsSi", "space_group": "P-43n", "property": "orbital make-up of the electronic states", "method": {"name": "r²SCAN, with Löwdin's projections of the states", "program": "our DFT code", "known_error": "In our tests on 61 crystals, our DFT code and VASP agreed within 0.05 eV on a centre and 1 point on a share nine times in ten, but another choice of orbitals often changes a share by 10 to 60% of itself, and typically moves a centre by 0.1 eV, or by 0.3 for an early metal's d and 0.7 for a metal's p."}, "notes": ["Our DFT code projects the states on free atoms' orbitals, made orthogonal by Löwdin's method, and our own script averages over energy, so counts and shares are approximate.", "A shell's centre is the mean energy of the middle 80% of its filled states, over all its element's atoms, and its marks are the means around their 10% and 90% points. Its count includes its share of the bonds, so a formally empty shell has one too.", "Energies are from the valence-band top, and states are counted down to −17 eV. A shell may have gaps between its marks, so its centre is a mean and needn't be a level. Weight in a distant band can pull a mark far out, and the centre too.", "The shares of the highest filled and the lowest empty state are means over any states that are degenerate with them. Those within 0.3 eV can differ, since a flatter band nearby can outweigh that state.", "The empty d shell of Cs isn't projected on, so the other atoms' shares take in part of that weight.", "These states are calculated without spin–orbit coupling, which would split Cs 5p.", "The remaining notes are on the crystal's structure and ground state.", "The gap in r²SCAN is typically 20 to 30% too narrow, by our tests."], "caution": "Some of these results are doubtful; see the notes after them.", "structure": {"cell": {"a": 13.621}, "sites": [["Cs", "8e", 0.1666, 0.1666, 0.1666], ["Cs", "24i", 0.0661, 0.1416, 0.6628], ["Si", "8e", 0.4373, 0.4373, 0.4373], ["Si", "24i", 0.0587, 0.4329, 0.6882]], "relaxed_in": "r²SCAN", "starting_structure": "a measured one from the Crystallography Open Database"}, "values": {"filled_shells": {"Cs 5p": {"electrons_per_atom": 5.9, "centre_eV": -9.57, "lower_mark_eV": -10.1, "upper_mark_eV": -9.2}, "Si 3p": {"electrons_per_atom": 3.1, "centre_eV": -1.49, "lower_mark_eV": -7.0, "upper_mark_eV": -0.2}}, "shares_within_0.3_eV_of_the_valence_band_top_percent": {"Si 3p": 91, "the rest": 9}, "shares_within_0.3_eV_of_the_conduction_band_bottom_percent": {"Si 3p": 23, "the rest": 77}, "shares_of_the_highest_filled_state_percent": {"Si 3p": 92, "the rest": 8}, "shares_of_the_lowest_empty_state_percent": {"Si 3p": 8, "the rest": 92}}, "ground_state": {"method": "r²SCAN", "program": "our DFT code", "energy_above_hull_meV_per_atom": 0, "magnetic_order": "none"}, "notes_on_the_results": {"notes": ["The highest energy at which Cs 5p holds most of the states is −9.03 eV, and the next band begins 3.65 eV above that.", "The rest of the states lies in shells that aren't named, such as most elements' outer s, or in no orbital, as between the atoms. At the conduction-band bottom it is so large that the named shells are a poor description. Most metals' empty p shells aren't projected on, so their neighbours' counts and shares take in part of that weight.", "The remaining notes are on the crystal's structure and ground state.", "Only estimates put some other structures of this formula higher, so one may still be lower. They rest on stored DFT results in VASP's r²SCAN, shifted by a fit to the scale of our DFT code's r²SCAN. Only the shift depends on structures that a learned potential relaxed."]}, "run_times": {"this_property": ["Our DFT code, r²SCAN single point with density of states (64 atoms, 3×3×3 k-mesh, 4×4×4 k-mesh for the density of states): 6.4 min on 16 vCPUs (AMD EPYC)."]}}